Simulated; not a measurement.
{"formula": "SrCuZnGa2", "space_group": "I-4m2", "property": "optical response and colour of a metal", "method": {"name": "r²SCAN", "program": "dft", "known_error": "In our tests on 21 metals, its reflectance near 633 nm missed the measured one by 4 percentage points in the median, but by 19 to 28 in copper, TiN and AuAl₂, and in an earlier test by 38 in VN."}, "notes": ["The spectrum is that of independent particles, without local fields or spin–orbit coupling. The free electrons' damping isn't calculated, but taken as 0.1 eV. The transitions between bands are smeared by 0.1 eV, and their lifetimes, which would smooth peaks and dips, are left out.", "A reflectance is a flat surface's at normal incidence, and the colour is that of its mirror reflection in daylight. They and ε are means over polarisations. The film is free-standing and has that mean ε, and the sunlight is AM1.5G. The sphere is far smaller than the wavelength, and a value for a range is a mean over photon energy.", "r²SCAN puts the filled d bands of Cu too high, so any transitions from them begin too low, in a true metal by some tenths of an eV.", "The lowest plasmon is taken as the first energy at which ε₁ rises through zero with an ε₂ under 2, or under 5 if that zero is sharp. The strongest peak of energy loss can lie far higher. Over 8 eV ε₁ often grazes zero, so the plasmon can be many eV wide, and another zero could have counted. Its energy hasn't been tested against measurement."], "values": {"unscreened_plasma_energy_of_free_electrons_eV": 5.86, "least_unscreened_plasma_energy_over_polarisations_eV": 5.66, "polarisation_of_plasmon_and_onset": "none, as they are those of the mean ε", "lowest_plasmon_eV": 12.59, "interband_onset_eV": null, "reflectance_percent": {"450 nm": 47, "550 nm": 55, "633 nm": 60, "650 nm": 61}, "permittivity_at_633_nm": {"ε1": -6.2, "ε2": 14}, "interband_ε2": {"0.5 eV": 56, "0.75 eV": 27, "1 eV": 16, "1.25 eV": 16, "1.5 eV": 15, "2 eV": 13, "3 eV": 12, "5 eV": 5.9}, "plasmonic_quality_−ε1/ε2_at_633_nm": 0.43, "colour_CIELAB": {"L*": 79, "a*": 0, "b*": 8, "C*": 8}, "sunlight_absorbed_by_an_opaque_piece_percent": 36, "daylight_through_a_10_nm_film_percent": 34, "width_of_hyperbolic_range_eV": 0.0, "absorption_of_a_small_sphere_in_water_um2_per_um3": {"400 to 700 nm": 22, "700 to 1350 nm": 6.2}, "mean_interband_ε2_from_800_to_2500_nm": 23}, "structure": {"cell": {"a": 4.346, "c": 10.342}, "sites": [["Sr", "2a", 0, 0, 0], ["Cu", "2c", 0, 0.5, 0.25], ["Zn", "2d", 0, 0.5, 0.75], ["Ga", "4e", 0, 0, 0.3727]], "relaxed_in": "r²SCAN", "starting_structure": "a calculated one from the Alexandria database"}, "ground_state": {"method": "r²SCAN", "program": "dft", "energy_above_hull_meV_per_atom": 48, "magnetic_order": "none"}, "notes_on_the_results": {"notes": ["The free electrons' plasma energy is 5.86 eV (5.7 across c and 6.2 along c). With the transitions between bands, the lowest plasmon lies at 12.59 eV, where the mean ε₁ rises through zero and ε₂, with the free electrons' part, is 0.51.", "The mean ε₂ of the transitions between bands is already over 1 at 0.3 eV, the lowest energy that is looked at, so no onset is given. A clear window, in which it stays under 1 just above the plasmon, is looked for only where the plasmon lies under 5 eV.", "At 633 nm, depending on the polarisation, it reflects 57% across c and 65% along c, a contrast of 8 points.", "Between 0.5 and 5 eV, a small sphere of it in water absorbs with its most prominent peak at 2.56 eV, where its cross-section for each volume is 31 μm² per μm³ and ε is −3.2 + 4.6i for the polarisation that absorbs most. By 5 eV that cross-section has risen further, to 91. The sphere's plasmon needs ε₁ near −3.5 and a small ε₂.", "From 3.82 eV to 4.05 eV, ε₁ is negative for one polarisation and positive for another, and that is the widest of several such stretches. But to count as hyperbolic it has to be larger in size than ε₂ in both, and no such range is 0.05 eV wide. Within that stretch it comes nearest at 3.96 eV, where ε is −3.5 + 8.9i across c and 1.1 + 9.3i along c."]}, "run_times": {"this_property": ["r²SCAN single point with independent-particle optics (5 atoms, 600 k-points, 69 bands, k·p interpolation between the k-points): 44 s on 4 vCPUs (AMD EPYC)."]}}